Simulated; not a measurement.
{"formula": "K3P6N11", "space_group": "P4_132", "property": "spin–orbit splittings at the band edges", "method": {"name": "r²SCAN with spin–orbit coupling", "program": "dft", "known_error": "In our tests on 11 semiconductors with no atom heavier than tellurium, r²SCAN's split-off energies were typically 5% under the measured ones (in Carrier and Wei, arXiv:cond-mat/0403409), while its gaps are usually too narrow, and its spin splittings have had only one test against measurement (Sakano et al., arXiv:1205.3005)."}, "notes": ["The bands, and so the gap, were made self-consistent with spin–orbit coupling, with no atom moved.", "The remaining notes are on the crystal's structure and ground state.", "The gap in r²SCAN is typically 20 to 30% too narrow, by our tests."], "values": {"r²SCAN_gap_without_the_coupling_eV": 4.57, "r²SCAN_gap_with_the_coupling_eV": 4.57, "valence_top_at": "Γ", "conduction_bottom_at": "Γ", "valence_spin_splitting_meV": 0, "valence_spin_splitting_coefficient_α_eV_Å": "under 0.05", "conduction_spin_splitting_meV": 0, "conduction_spin_splitting_coefficient_α_eV_Å": "under 0.05"}, "structure": {"cell": {"a": 10.409}, "sites": [["K", "4a", 0.375, 0.375, 0.375], ["K", "8c", 0.7506, 0.7506, 0.7506], ["P", "24e", 0.0334, 0.8221, 0.5516], ["N", "8c", 0.2037, 0.2037, 0.2037], ["N", "12d", 0.125, 0.1976, 0.4476], ["N", "24e", 0.0139, 0.3556, 0.2791]], "relaxed_in": "r²SCAN", "starting_structure": "a calculated one from the Materials Project"}, "ground_state": {"method": "r²SCAN", "program": "dft", "energy_above_hull_meV_per_atom": 0, "magnetic_order": "none"}, "notes_on_the_results": {"notes": ["Without the coupling, neither edge is a threefold level that lies clear of the other bands, so no split-off energy is given.", "Spins at the valence edge: the band's two branches lie within 1 meV of each other. Near Γ they have no splitting that is linear in k, or one with a coefficient under 0.05 eV Å.", "Spins at the conduction edge: the band's two branches lie within 1 meV of each other. Near Γ they have no splitting that is linear in k, or one with a coefficient under 0.05 eV Å."]}, "run_times": {"this_property": ["r²SCAN+SOC single point with band energies (80 atoms, 3×3×3 k-mesh, with a search for the band edges over many further k-points): 6.0 min on 16 vCPUs (AMD EPYC)."]}}